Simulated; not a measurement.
{"formula": "Fe3Co5", "space_group": "Fmmm", "property": "relaxed structure and formation energy", "method": {"name": "r²SCAN", "program": "dft", "known_error": "On magnetic metals in our tests, it missed measured formation enthalpies by 0.08 eV per atom and volumes by 2% on average. Its competing phases and elements may have used any of our builds. Put on one zero, their energies agreed within 0.13 meV per atom in nine of ten, but about one magnetic run in fifty ended in another state."}, "notes": ["A learned potential took the relaxation's first steps, and DFT finished it. No distortion of lower symmetry was looked for, except any that an order of spins or orbitals brings, so the crystal may be unstable against one.", "The hull is built from a list of measured and predicted phases of these elements, in the same method. Most of those were relaxed by a learned potential and then loosely by DFT, which in a few left the potential's cell as it was.", "In our tests the cohesive energies of 22 transition metals missed by 0.4 eV per atom on average, and a compound carries its elements' errors in proportion.", "The states at the Fermi level are averaged over about 0.1 eV.", "A label such as Fe1 counts that element's sites, in the structure's order.", "The formation energy is relative to ferromagnetic bcc Fe and ferromagnetic fcc Co (lower in r²SCAN than its usual form).", "r²SCAN puts the magnetic metals Cr, Fe and Co too low in energy beside many of their compounds, so one that has been made can seem unstable, most of all where that element is among its competing phases. In our tests, the formation energies of CoSb, Co₂P, Zr₂Co, HfCo₂, FeGe, FeSi and Cr₃Si lay about 0.1 to 0.2 eV per atom above measured ones, but those of Pt's alloys with Cr or Fe (CrPt₃, FePt, FePt₃ and Fe₃Pt) lay about as far below.", "r²SCAN can give a metal moments that are too large, or that the real one lacks, and can choose the wrong order."], "values": {"formation_energy_eV_per_atom": -0.112, "energy_above_hull_meV_per_atom": 53, "cohesive_energy_eV_per_atom": 4.82, "band_gap_eV": 0.0, "states_at_fermi_level_per_eV_per_atom": 0.58, "unenhanced_sommerfeld_coefficient_mJ_per_K2_per_mol_of_atoms": 1.38, "density_g_per_cm3": 8.5, "volume_Å3_per_atom": 11.29, "magnetic_order": "ferromagnetic", "kind_of_order_is_decided_in_this_method": true, "net_moment_μB_per_formula_unit": 18.12, "dimensions_of_bonding": 3, "is_polar": false, "nearest_neighbours_Å": {"Co–Co": 2.45, "Fe–Co": 2.45}, "neighbours": {"Fe1": "10 Co (4 at 2.45 and 6 at 2.83 Å) and 4 Fe at 2.45 Å", "Fe2": "10 Co (6 at 2.45 and 4 at 2.83 Å) and 4 Fe (2 at 2.45 and 2 at 2.83 Å)", "Co1": "8 Co (4 at 2.45 and 4 at 2.83 Å) and 6 Fe (4 at 2.45 and 2 at 2.83 Å)", "Co2": "6 Fe (4 at 2.45 and 2 at 2.83 Å) and 8 Co (4 at 2.45 and 4 at 2.83 Å)", "Co3": "6 Fe (2 at 2.45 and 4 at 2.83 Å) and 8 Co (6 at 2.45 and 2 at 2.83 Å)"}, "lowest_mixture_of_other_formulas": [{"formula": "Fe3Co4", "space_group": "I4/mmm", "share_of_atoms": 0.875, "formation_energy_eV_per_atom": -0.189, "structure_is_from": "Alexandria"}, {"formula": "Co", "share_of_atoms": 0.125}], "energy_above_that_mixture_meV_per_atom": 53}, "structure": {"cell": {"a": 5.651, "b": 7.989, "c": 8.003}, "sites": [["Fe", "4a", 0, 0, 0], ["Fe", "8d", 0.25, 0, 0.25], ["Co", "4b", 0, 0, 0.5], ["Co", "8c", 0, 0.25, 0.25], ["Co", "8e", 0.25, 0.25, 0]], "relaxed_in": "r²SCAN", "before_relaxation": {"source": "a calculated one from the Alexandria database", "space_group": "Fmmm", "cell": {"a": 5.656, "b": 8.013, "c": 8.061}, "sites": [["Fe", "4a", 0, 0, 0], ["Fe", "8d", 0.25, 0, 0.25], ["Co", "4b", 0, 0, 0.5], ["Co", "8c", 0, 0.25, 0.25], ["Co", "8e", 0.25, 0.25, 0]]}}, "notes_on_the_results": {"notes": ["Another structure of this formula, one from Alexandria in space group Cmmm, lies 39 meV per atom below the crystal. That structure has a formation energy of −0.150 eV per atom and 11.3 Å³ per atom, and is listed with 8 atoms in its primitive cell. On its own mesh of k-points, that structure's gap is zero in r²SCAN."]}, "run_times": {"relaxation_and_ground_state": ["The learned potential PET-OMat, first guess at the structure, which DFT may not use (8 atoms): 12 s on 4 vCPUs (Intel Xeon).", "r²SCAN single point, 17 runs (8 atoms): from 11 s (105 k-points, spin-polarised) to 61 s (8×8×8 k-mesh, spin-polarised, light settings) on 4 vCPUs (Intel Xeon), summing to 11 min.", "r²SCAN single point, 27 runs (spin-polarised): from 12 s to 63 s (both of those: 16 atoms, 256 k-points, light settings) on 16 vCPUs (Intel Xeon), summing to 12 min.", "r²SCAN relaxation, 3 runs (spin-polarised): from 11 s (8 atoms, 8×8×8 k-mesh, 6 steps) to 26 s (8 atoms, 8×8×8 k-mesh, 7 steps) on 16 vCPUs, summing to 62 s.", "r²SCAN single point with band energies (8 atoms, 10×10×10 k-mesh, bands at 365 k-points, spin-polarised): 57 s on 16 vCPUs (Intel Xeon).", "Together these used 4.6 vCPU-hours."]}}